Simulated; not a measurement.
{"material": "HfO2 with Gd on 6.25% of the cation sites and compensating vacancies on 1.56% of the O sites, as a (111) film at -2% biaxial strain", "series": ["Fluorite oxides with 2 Gd on cation sites and 1 anion vacancy, in a cell of 32 formula units, as a (111) film at -2% strain: the host changes", "HfO2 with 2 X on cation sites and 1 anion vacancy, in a cell of 32 formula units, as a (111) film at -2% strain: the element X changes", "HfO2 with 2 Gd on cation sites and 1 anion vacancy, in a cell of 32 formula units, as a (111) film: the strain changes", "HfO2 with 2n Gd on cation sites and n anion vacancies, in a cell of 32 formula units, as a (111) film at -2% strain: the number n changes"], "method": "Plane-wave PAW DFT in our DFT code, with static nuclei, in a neutral periodic cell of 32 formula units, Hf30Gd2O63. Structures were searched with the learned potential PET-MAD, which also proposed the steps, and relaxed on r²SCAN+rVV10's forces at the k-point (¼, ¼, ¼). Values in r²SCAN, PBEsol and LDA are each relaxed again in that functional, on its own lattice, and HSE06's are single points on the r²SCAN+rVV10 structures. Energies, gaps and charges are taken on four k-points that include Γ, after a search for lower electronic states, which also tries spin in the main method, and in the others if the gap is narrow. A gap is between the last filled and the first empty level there, a defect's included. The smooth cutoff is centred at 570 eV, or 510 eV in HSE06. The film is a bulk cell with no surfaces, whose plane is held at this strain from the same composition's stress-free polar phase (positive is tensile). It can stretch and shear out of that plane. The polar phase's long axis is a, its polar and spacer layers alternate along b, and its polar axis is c. Space groups are those of the pure oxides. The starting state was tested for a plateau by relaxing its atoms further, towards 0.001 eV/Å, and then its cell if they moved, and any fall of over 0.5 meV per formula unit was kept. The reversed states and any minimum on a route weren't tested so. The cations are in one fixed quasi-random arrangement. The 4f shell of Gd is held in the core. Coordinations are Hoppe's effective ones, with their weighted bond lengths. The dopants' and vacancies' sites aren't searched again in the reversed state, so it can differ in energy. Uniform reversal is a climbing elastic band on which the rows of anions along c are held in step, as is the ions' net shift along a and b. The atoms are otherwise free. A barrier is its top over the starting state. That top wasn't tested for a second unstable direction, so a lower way may lie beside it. The polarisation is half the charge that a reversal moves along c, by Berry phases. Those phases, and the images' and the reversed state's energies, are at (¼, ¼, ¼). The steepest slope is the field along c at which the band's own path would run downhill throughout. Nothing is relaxed in a field, so it only estimates the intrinsic coercive field. Real films switch by nuclei and moving walls, at lower fields. The free path holds no atoms, and its barrier depends on the cell's size. It was searched with PET-MAD, on which its way between the saddles rests. The other methods have only the saddle that is highest in the main one.", "known_errors": ["The checks against measurements give mean differences, for r²SCAN+rVV10 unless another method is named. Our marks were set beforehand. A value's is in brackets, and changes between compositions or stresses have to be within 50% of their size, with 80% going the right way.", "The polarisation by the tetragonal route, against spontaneous ones inferred from Y-doped HfO2 films: 12% off on 3 values (mark 20%). This met our marks.", "That polarisation, against √3 times the remanent one of (111) HfO2 films with Ce, Y or Zr: 2.1 times as large on 5 values (mark 20%); the changes are 46% off; 2 of 2 go the right way. This missed our marks. A remanent value counts only the part of a film that is polar and switches.", "The steepest slope of a uniform reversal's energy against its polarisation, on the route where it's least, against the coercive fields along c of (111) HfO2 films with Ce, Y or Zr: 7.7 times as large on 5 values (mark 50%). This missed our marks. Films switch by nuclei and moving walls.", "Barriers have no measured values. Other dopants weren't checked, nor the effects of vacancies or strain.", "VASP's r²SCAN+rVV10 differs by 4% on 22 barriers (of 74 meV per formula unit on average).", "In undoped crystals, on 24 barriers (of 106 meV per formula unit on average), the differences from the RPA are 5% for r²SCAN+rVV10, 7% for r²SCAN, 5% for PBEsol, 9% for LDA and 12% for HSE06.", "The free path is searched twice, the second time harder, and the lower sound one is kept. ", "Our DFT code warns that the Berry phases' mesh is coarse, but 2×2×4 k-points changed 15 polarisations by 0.3% at most.", "Another quasi-random arrangement of the dopants changed 48 uniform barriers by 11% on average, and 37 meV per formula unit at most."], "starting_state": {"r²SCAN+rVV10": {"a_b_c_A": [5.201, 5.002, 5.054], "angles_deg": [88.3, 88.5, 88.6], "volume_per_cation_site_A3": 32.84, "by_element": {"Gd": {"coordination": 6.4, "bond_A": 2.274, "bader_charge_e": 2.19}, "Hf": {"coordination": 6.7, "bond_A": 2.115, "bader_charge_e": 2.72}, "O": {"coordination": 3.4, "bond_A": 2.12, "bader_charge_e": -1.36}}, "mean_anion_shifts_from_fluorite_A": {"tetragonal_along_a": 0.338, "polar_along_c": 0.283, "antipolar_along_c": 0.28}, "mean_stress_in_the_plane_GPa": -8.2}, "gap_eV": {"r²SCAN+rVV10": 3.74, "HSE06": 4.85}}, "uniform_reversal": {"by the tetragonal structure": {"motion": "The threefold oxygens go back through their fluorite sites, and the same layers end polar.", "barrier_meV_per_formula_unit": {"r²SCAN+rVV10": 61.5, "r²SCAN": 57.8, "PBEsol": 55.1, "LDA": 54.3, "HSE06": 49.4}, "polarisation_uC_per_cm2": {"r²SCAN+rVV10": 52.1, "r²SCAN": 50.3, "PBEsol": 52.2, "LDA": 54.1}, "steepest_slope_as_a_field_there_and_back_MV_per_cm": {"r²SCAN+rVV10": [8.2, 9.8], "r²SCAN": [8.1, 9.6], "PBEsol": [7.4, 9.5], "LDA": [7.7, 9.1]}, "reversed_state's_energy_meV_per_formula_unit": {"r²SCAN+rVV10": 28.5, "r²SCAN": 27.9, "PBEsol": 25.2, "LDA": 25.6}, "r²SCAN+rVV10": {"band": "It began as a straight one by the undistorted tetragonal structure, since a band by way of the relaxed tetragonal minimum was higher.", "polarisation_normal_to_the_film_uC_per_cm2": 31.1, "anions'_mean_travel_against_the_cations_A": 0.556, "effective_charge_of_an_anion_over_that_travel_e": -1.95, "images": {"charge_switched_uC_per_cm2": [0.0, 4.5, 14.6, 26.8, 42.5, 42.1, 50.5, 64.0, 76.6, 84.3, 91.3, 97.9, 104.3], "energy_meV_per_formula_unit": [0.0, 6.1, 22.8, 38.3, 40.0, 47.7, 47.0, 54.9, 61.6, 58.1, 47.2, 34.3, 28.5], "largest_force_left_eV_per_A": 0.07}}, "top": {"r²SCAN+rVV10": {"a_b_c_A": [5.218, 5.05, 5.054], "angles_deg": [87.8, 88.3, 87.9], "volume_per_cation_site_A3": 33.24, "by_element": {"Gd": {"coordination": 6.6, "bond_A": 2.276, "bader_charge_e": 2.19}, "Hf": {"coordination": 6.4, "bond_A": 2.116, "bader_charge_e": 2.73}, "O": {"coordination": 3.3, "bond_A": 2.124, "bader_charge_e": -1.37}}, "mean_anion_shifts_from_fluorite_A": {"tetragonal_along_a": 0.284, "polar_along_c": -0.12, "antipolar_along_c": -0.098}, "mean_stress_in_the_plane_GPa": -5.4}, "gap_eV": {"r²SCAN+rVV10": 4.19, "HSE06": 5.31}}}, "with the layers changing roles": {"motion": "The spacer layers turn polar as the polar ones turn into spacers. Halfway is the Pbcn structure, or the tetragonal one where the antipolar shift vanishes.", "barrier_meV_per_formula_unit": {"r²SCAN+rVV10": 61.2, "r²SCAN": 59.6, "PBEsol": 56.1, "LDA": 54.5, "HSE06": 51.2}, "polarisation_uC_per_cm2": {"r²SCAN+rVV10": 53.3, "r²SCAN": 51.2, "PBEsol": 53.3, "LDA": 55.6}, "steepest_slope_as_a_field_there_and_back_MV_per_cm": {"r²SCAN+rVV10": [7.8, 10.3], "r²SCAN": [7.6, 9.6], "PBEsol": [6.9, 9.2], "LDA": [7.7, 9.0]}, "reversed_state's_energy_meV_per_formula_unit": {"r²SCAN+rVV10": 19.3, "r²SCAN": 19.6, "PBEsol": 19.7, "LDA": 20.7}, "antipolar_shift_near_halfway_A": {"r²SCAN+rVV10": 0.02, "r²SCAN": 0.02, "PBEsol": 0.02, "LDA": 0.02}, "r²SCAN+rVV10": {"polarisation_normal_to_the_film_uC_per_cm2": 31.7, "anions'_mean_travel_against_the_cations_A": 0.568, "effective_charge_of_an_anion_over_that_travel_e": -1.95, "images": {"charge_switched_uC_per_cm2": [0.0, 3.2, 12.4, 21.9, 32.2, 44.5, 44.4, 54.1, 64.2, 75.5, 87.0, 97.1, 106.6], "energy_meV_per_formula_unit": [0.0, 5.0, 18.2, 31.4, 39.9, 40.6, 45.4, 45.3, 54.8, 61.4, 52.1, 32.1, 19.3], "largest_force_left_eV_per_A": 0.07}}, "top": {"r²SCAN+rVV10": {"a_b_c_A": [5.201, 5.045, 5.055], "angles_deg": [87.9, 88.5, 88.2], "volume_per_cation_site_A3": 33.11, "by_element": {"Gd": {"coordination": 6.9, "bond_A": 2.291, "bader_charge_e": 2.19}, "Hf": {"coordination": 6.4, "bond_A": 2.116, "bader_charge_e": 2.73}, "O": {"coordination": 3.3, "bond_A": 2.123, "bader_charge_e": -1.37}}, "mean_anion_shifts_from_fluorite_A": {"tetragonal_along_a": 0.276, "polar_along_c": -0.112, "antipolar_along_c": 0.106}, "mean_stress_in_the_plane_GPa": -6.1}, "gap_eV": {"r²SCAN+rVV10": 4.1, "HSE06": 5.21}}}, "across the cation planes": {"motion": "The threefold oxygens go on through a plane of cations, by the Pbcm structure. That moves charge the opposite way to the other two routes.", "barrier_meV_per_formula_unit": {"r²SCAN+rVV10": 145.9, "r²SCAN": 158.9, "PBEsol": 148.0, "LDA": 144.5, "HSE06": 171.8}, "polarisation_uC_per_cm2": {"r²SCAN+rVV10": 65.5, "r²SCAN": 66.9, "PBEsol": 65.8, "LDA": 65.6}, "steepest_slope_as_a_field_there_and_back_MV_per_cm": {"r²SCAN+rVV10": [16.7, 16.3], "r²SCAN": [17.4, 17.5], "PBEsol": [16.8, 16.9], "LDA": [17.3, 17.0]}, "reversed_state's_energy_meV_per_formula_unit": {"r²SCAN+rVV10": 9.0, "r²SCAN": 9.7, "PBEsol": 9.1, "LDA": 8.8}, "r²SCAN+rVV10": {"polarisation_normal_to_the_film_uC_per_cm2": 39.0, "anions'_mean_travel_against_the_cations_A": 0.67, "effective_charge_of_an_anion_over_that_travel_e": -2.04, "images": {"charge_switched_uC_per_cm2": [0.0, 7.3, 16.9, 30.5, 47.0, 65.3, 83.6, 100.1, 113.8, 123.8, 130.9], "energy_meV_per_formula_unit": [0.0, 9.7, 41.4, 83.5, 127.4, 145.9, 129.8, 89.9, 45.0, 16.9, 9.0], "largest_force_left_eV_per_A": 0.07}}, "top": {"r²SCAN+rVV10": {"a_b_c_A": [5.236, 4.96, 4.976], "angles_deg": [89.7, 89.0, 88.7], "volume_per_cation_site_A3": 32.3, "by_element": {"Gd": {"coordination": 6.4, "bond_A": 2.304, "bader_charge_e": 2.19}, "Hf": {"coordination": 6.2, "bond_A": 2.103, "bader_charge_e": 2.71}, "O": {"coordination": 3.1, "bond_A": 2.099, "bader_charge_e": -1.36}}, "mean_anion_shifts_from_fluorite_A": {"tetragonal_along_a": 0.359, "polar_along_c": 0.609, "antipolar_along_c": 0.61}, "mean_stress_in_the_plane_GPa": -6.1}, "gap_eV": {"r²SCAN+rVV10": 3.75, "HSE06": 4.8}}}}, "easiest_uniform_route": {"r²SCAN+rVV10": "with the layers changing roles or by the tetragonal structure (within 2 meV)", "r²SCAN": "by the tetragonal structure or with the layers changing roles (within 2 meV)", "PBEsol": "by the tetragonal structure or with the layers changing roles (within 2 meV)", "LDA": "by the tetragonal structure or with the layers changing roles (within 2 meV)", "HSE06": "by the tetragonal structure or with the layers changing roles (within 2 meV)"}, "lowest_free_path_found": {"search": "PET-MAD relaxed 14 paths, towards 3 reversed states. The one that was kept, by its r²SCAN+rVV10 top, began as the route across the cation planes, taken by single rows of oxygen. It has 6 high summits in PET-MAD, of which r²SCAN+rVV10 refined 1.", "barrier_meV_per_formula_unit": {"r²SCAN+rVV10": 38.6, "r²SCAN": 39.4, "PBEsol": 36.1, "LDA": 38.0, "HSE06": 39.3}, "PET-MAD": {"deepest_well_on_the_way_under_both_polar_states_meV_per_formula_unit": 11}, "r²SCAN+rVV10": {"barrier_eV_per_cell": 1.24, "barrier_over_the_lowest_uniform_one": 0.63, "rows_of_oxygen_at_the_top": {"under a fifth of the way": 4, "on their way": 4, "over four fifths of the way": 0}}, "top": {"r²SCAN+rVV10": {"a_b_c_A": [5.171, 5.031, 5.082], "angles_deg": [87.7, 88.5, 88.7], "volume_per_cation_site_A3": 33.0, "by_element": {"Gd": {"coordination": 6.4, "bond_A": 2.273, "bader_charge_e": 2.18}, "Hf": {"coordination": 6.6, "bond_A": 2.116, "bader_charge_e": 2.72}, "O": {"coordination": 3.3, "bond_A": 2.119, "bader_charge_e": -1.36}}, "mean_anion_shifts_from_fluorite_A": {"tetragonal_along_a": 0.335, "polar_along_c": 0.418, "antipolar_along_c": 0.42}, "mean_stress_in_the_plane_GPa": -6.0}, "gap_eV": {"r²SCAN+rVV10": 3.75, "HSE06": 4.85}}}, "changes": {"from": "HfO2 with Gd on 6.25% of the cation sites and compensating vacancies on 1.56% of the O sites, as a (111) film at 0% biaxial strain", "the barrier to uniform reversal by the tetragonal structure, in meV per formula unit": {"r²SCAN+rVV10": 2.2, "r²SCAN": -0.3, "PBEsol": -0.1, "LDA": -0.6, "HSE06": -4.2, "methods_agree_on_the_sign": "no"}, "the barrier to uniform reversal with the layers changing roles, in meV per formula unit": {"r²SCAN+rVV10": -5.0, "r²SCAN": -5.5, "PBEsol": -4.8, "LDA": -4.4, "HSE06": -10.5, "methods_agree_on_the_sign": "yes"}, "the barrier to uniform reversal across the cation planes, in meV per formula unit": {"r²SCAN+rVV10": -14.6, "r²SCAN": -12.6, "PBEsol": -12.6, "LDA": -14.9, "HSE06": -14.0, "methods_agree_on_the_sign": "yes"}, "the barrier on the lowest free path found, in meV per formula unit": {"r²SCAN+rVV10": -9.7, "r²SCAN": -7.6, "PBEsol": -8.3, "LDA": -4.8, "HSE06": -5.0, "methods_agree_on_the_sign": "yes", "note": "The two paths lead to different reversed states, by different routes, which the methods can rank differently."}, "the polarisation that reverses by the tetragonal structure, in μC/cm²": {"r²SCAN+rVV10": 3.0, "r²SCAN": 3.0, "PBEsol": 2.8, "LDA": 2.5, "methods_agree_on_the_sign": "yes"}, "the polarisation that reverses across the cation planes, in μC/cm²": {"r²SCAN+rVV10": -1.4, "r²SCAN": -1.3, "PBEsol": -1.1, "LDA": -1.2, "methods_agree_on_the_sign": "yes"}}, "r²SCAN+rVV10_structure_at_the_top_with_the_layers_changing_roles": {"cell_A": [[10.398, 0.217, 0.158], [0.106, 10.088, 0.158], [0.106, 0.217, 10.107]], "fractional_positions": {"Gd": "0.0018 0.9967 0.0252; 0.2418 0.5026 0.2752", "Hf": "0.0084 0.9957 0.5248; 0.9869 0.2554 0.2767; 0.9928 0.2589 0.7755; 0.0056 0.4991 0.0243; 0.0111 0.4904 0.5266; 0.9862 0.7508 0.2724; 0.9916 0.7529 0.7716; 0.2413 0.9975 0.2844; 0.2448 0.9954 0.7739; 0.2403 0.2332 0.0057; 0.2647 0.2568 0.5290; 0.2447 0.5044 0.7794; 0.2582 0.7614 0.0339; 0.2633 0.7563 0.5306; 0.5025 0.0069 0.0244; 0.5098 0.9936 0.5289; 0.5015 0.2430 0.2776; 0.4940 0.2578 0.7775; 0.5085 0.5130 0.0108; 0.5060 0.4952 0.5234; 0.4939 0.7540 0.2745; 0.4899 0.7573 0.7740; 0.7459 0.0031 0.2794; 0.7474 0.0008 0.7802; 0.7551 0.2564 0.0257; 0.7623 0.2584 0.5324; 0.7399 0.5048 0.2779; 0.7503 0.5063 0.7752; 0.7554 0.7593 0.0271; 0.7626 0.7582 0.5297", "O": "0.1606 0.1064 0.1317; 0.0815 0.1056 0.3698; 0.1692 0.1053 0.6178; 0.1115 0.1291 0.8765; 0.1076 0.3603 0.1439; 0.1360 0.3555 0.4075; 0.1128 0.3666 0.6532; 0.1421 0.3740 0.8966; 0.1498 0.6122 0.1103; 0.0831 0.6140 0.3826; 0.1631 0.6117 0.6274; 0.0861 0.6088 0.8705; 0.1152 0.8564 0.1590; 0.1475 0.8680 0.4069; 0.1083 0.8689 0.6517; 0.1478 0.8626 0.8932; 0.4018 0.1734 0.1234; 0.3388 0.1393 0.3797; 0.4191 0.1424 0.6330; 0.3527 0.1260 0.8792; 0.4004 0.3792 0.3926; 0.3582 0.3870 0.6503; 0.3902 0.3798 0.9156; 0.4016 0.6325 0.1358; 0.3446 0.6477 0.3881; 0.4141 0.6382 0.6365; 0.3450 0.6354 0.8858; 0.3576 0.8934 0.1485; 0.3999 0.8879 0.4003; 0.3603 0.8847 0.6495; 0.3956 0.8819 0.9024; 0.6472 0.1265 0.1392; 0.5916 0.1050 0.3830; 0.6661 0.1106 0.6284; 0.6003 0.1285 0.8870; 0.5781 0.3831 0.1495; 0.6475 0.3630 0.3966; 0.6083 0.3662 0.6483; 0.6440 0.3823 0.8981; 0.6504 0.6241 0.1318; 0.5857 0.6085 0.3777; 0.6621 0.6102 0.6243; 0.6004 0.6293 0.8795; 0.6015 0.8801 0.1514; 0.6469 0.8648 0.4003; 0.6111 0.8667 0.6539; 0.6395 0.8833 0.9054; 0.8940 0.1471 0.1401; 0.8351 0.1424 0.3848; 0.9200 0.1459 0.6291; 0.8452 0.1394 0.8808; 0.8437 0.3896 0.1457; 0.8931 0.3910 0.3988; 0.8598 0.3872 0.6505; 0.8947 0.3826 0.9003; 0.9042 0.6393 0.1298; 0.8297 0.6459 0.3754; 0.9121 0.6401 0.6284; 0.8403 0.6370 0.8825; 0.8472 0.8794 0.1534; 0.8978 0.8862 0.3985; 0.8574 0.8899 0.6456; 0.8863 0.8761 0.8918"}}, "run_times": ["tighter r²SCAN+rVV10 relaxations of the phases in our DFT code, 6 runs (95 atoms): 66 to 80 s each on 8 vCPUs (AMD EPYC, AMD EPYC 9755).", "one route's r²SCAN+rVV10 relaxations and elastic bands in our DFT code, with starts and steps from PET-MAD, 4 runs (95 atoms): 1,381 to 1,934 s each on 8 vCPUs (AMD EPYC 9755).", "a search for paths with PET-MAD, and its r²SCAN+rVV10 saddles in our DFT code, 2 runs (95 atoms): 1,291 to 2,035 s each on 16 vCPUs (Intel Xeon 6975P-C).", "r²SCAN+rVV10 single points in our DFT code, with a search for lower electronic states and Bader charges (95 atoms): 2,521 s on 8 vCPUs (AMD EPYC 9755).", "the phases, bands and saddle relaxed again in r²SCAN, in our DFT code, with steps from PET-MAD (95 atoms): 2,735 s on 8 vCPUs (AMD EPYC 9755).", "tighter r²SCAN relaxations of the phases in our DFT code (95 atoms): 315 s on 8 vCPUs (AMD EPYC 9755).", "r²SCAN single points in our DFT code, with a search for lower electronic states (95 atoms): 1,428 s on 8 vCPUs (AMD EPYC 9755).", "the phases, bands and saddle relaxed again in PBEsol, in our DFT code, with steps from PET-MAD (95 atoms): 2,643 s on 8 vCPUs (AMD EPYC 9755).", "tighter PBEsol relaxations of the phases in our DFT code (95 atoms): 236 s on 8 vCPUs (AMD EPYC 9755).", "PBEsol single points in our DFT code, with a search for lower electronic states (95 atoms): 678 s on 8 vCPUs (AMD EPYC 9755).", "the phases, bands and saddle relaxed again in LDA, in our DFT code, with steps from PET-MAD (95 atoms): 2,968 s on 8 vCPUs (AMD EPYC 9755).", "tighter LDA relaxations of the phases in our DFT code (95 atoms): 185 s on 8 vCPUs (AMD EPYC 9755).", "LDA single points in our DFT code, with a search for lower electronic states (95 atoms): 561 s on 8 vCPUs (AMD EPYC 9755).", "HSE06 single points in our DFT code, with a search for lower electronic states (95 atoms): 80 s on one H100.", "r²SCAN+rVV10 single points in our DFT code, with a search for lower electronic states and Berry phases (95 atoms): 2,587 s on 8 vCPUs (AMD EPYC 9755).", "r²SCAN single points in our DFT code, with a search for lower electronic states and Berry phases (95 atoms): 2,834 s on 8 vCPUs (AMD EPYC 9755).", "PBEsol single points in our DFT code, with a search for lower electronic states and Berry phases (95 atoms): 1,761 s on 8 vCPUs (AMD EPYC 9755).", "LDA single points in our DFT code, with a search for lower electronic states and Berry phases (95 atoms): 1,571 s on 8 vCPUs (AMD EPYC 9755)."]}